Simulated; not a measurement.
{"formula": "Na2ScCl5", "space_group": "Cmcm", "property": "refractive index and optical absorption", "method": {"name": "r²SCAN+rVV10 by independent particles, moved to HSE06's gap, without excitons, local fields, phonons or spin–orbit coupling", "program": "dft", "known_error": "In our tests on 54 crystals with direct gaps over 1.2 eV, it missed the refractive index measured below the gap by 3% on average, while Abbe numbers were about a quarter too high, and absorption near the edge was often only half the measured."}, "notes": ["The onsets rest on HSE06's gap, which is too narrow in such halides, and leave out excitons, which lower a real edge and so take back part of that error. In our tests on five, that gap lay from 1.5 eV under the measured edge of absorption to 0.3 above it.", "The remaining notes are on the crystal's structure and ground state.", "The gap of a halide in r²SCAN+rVV10 is typically 25 to 35% too narrow, by our tests."], "values": {"refractive_index_at_long_wavelengths": 1.64, "electronic_permittivity": 2.7, "refractive_index_at_589_nm": 1.67, "refractive_index_at_589_nm_by_polarisation": {"along a": 1.64, "along b": 1.68, "along c": 1.69}, "birefringence_at_long_wavelengths": 0.047, "birefringence_at_589_nm": 0.052, "abbe_number": 32, "onset_of_direct_absorption_at_1_per_μm_eV": 5.42, "onset_above_band_gap_eV": 0.33, "onset_of_direct_absorption_at_10_per_μm_eV": 5.63, "direct_absorption_at_589_nm_per_μm": 0, "efficiency_of_an_ideal_solar_cell_0.5_μm_thick_by_direct_absorption_percent": 0.0}, "structure": {"cell": {"a": 5.144, "b": 13.207, "c": 12.835}, "sites": [["Na", "8f", 0, 0.1506, 0.0639], ["Sc", "4c", 0, 0.8185, 0.25], ["Cl", "4c", 0, 0.2933, 0.25], ["Cl", "8f", 0, 0.0499, 0.6207], ["Cl", "8f", 0, 0.3079, 0.6031]], "relaxed_in": "r²SCAN+rVV10", "starting_structure": "a calculated one from the Alexandria database"}, "ground_state": {"method": "r²SCAN+rVV10", "program": "dft", "energy_above_hull_meV_per_atom": 59, "magnetic_order": "none"}, "notes_on_the_results": {"notes": ["Every transition is moved up by 1.13 eV, which makes the least direct gap 5.18 eV, as in HSE06. The band gap in HSE06 is 5.09 eV, and without phonons nothing is absorbed between the two.", "The transition across r²SCAN+rVV10's least direct gap, at Γ, is weak: its Kane energy 2|p|²/m is 0.03 eV, as a mean over polarisations (0.10 along a, 0.00 along b and 0.00 along c). That is summed over the 2 transitions within about 0.03 eV of the lowest. The first transition at that point whose mean Kane energy is 1 eV or more lies 0.75 eV higher.", "The polarisations' onsets lie close together: their spread, from where one reaches 1 per μm to where all do, is 0.05 eV.", "Up to 12 eV, the mean ε₂, smoothed by 0.1 eV, has peaks of 3.3 at 5.9 eV, 2.0 at 7.7 eV and 2.1 at 8.5 eV."]}, "run_times": {"this_property": ["HSE06 single point with band energies (16 atoms, 12 k-points, bands at 3 k-points): 21 s on 16 vCPUs (Intel Xeon).", "r²SCAN+rVV10 single point with independent-particle optics (16 atoms, 48 k-points, 24-point k-mesh for the optics, 152 bands, k·p interpolation between the k-points): 69 s on 4 vCPUs (Intel Xeon).", "r²SCAN+rVV10 single point with independent-particle optics (16 atoms, 48 k-points, 1 k-point for the optics, 49 empty bands): 64 s on 4 vCPUs (Intel Xeon).", "Together these used 14 vCPU-minutes."]}}